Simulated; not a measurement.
{"formula": "AuIrSe2", "space_group": "R-3m", "property": "refractive index and optical absorption", "method": {"name": "r²SCAN by independent particles, moved to HSE06's gap, without excitons, local fields, phonons or spin–orbit coupling", "program": "dft", "known_error": "In our tests on 54 crystals with direct gaps over 1.2 eV, it missed the refractive index measured below the gap by 3% on average, while Abbe numbers were about a quarter too high, and absorption near the edge was often only half the measured."}, "notes": ["The onsets share the error of HSE06's gap. In our tests on nine compounds of Pd, Pt or Ir without moments, none an oxide, fluoride or chloride, HSE06 missed the measured gap by 0.3 eV on average, either way.", "Coordinates of k are in the reciprocal axes of the conventional cell."], "caution": "Some of these results are doubtful; see the notes after them.", "structure": {"cell": {"a": 3.751, "c": 21.899}, "sites": [["Au", "3a", 0, 0, 0], ["Ir", "3b", 0, 0, 0.5], ["Se", "6c", 0, 0, 0.1107]], "relaxed_in": "r²SCAN", "starting_structure": "a calculated one from the Alexandria database"}, "values": {"refractive_index_at_long_wavelengths": 3.22, "electronic_permittivity": 10.4, "refractive_index_at_589_nm": 3.97, "refractive_index_at_589_nm_by_polarisation": {"across c": 3.68, "along c": 4.49}, "birefringence_at_long_wavelengths": 0.237, "birefringence_at_589_nm": 0.81, "abbe_number": null, "onset_of_direct_absorption_at_1_per_μm_eV": 2.14, "onset_above_band_gap_eV": 0.61, "onset_of_direct_absorption_at_10_per_μm_eV": 2.29, "direct_absorption_at_589_nm_per_μm": 0, "efficiency_of_an_ideal_solar_cell_0.5_μm_thick_by_direct_absorption_percent": 12.9}, "ground_state": {"method": "r²SCAN", "program": "dft", "energy_above_hull_meV_per_atom": 36, "magnetic_order": "none"}, "notes_on_the_results": {"notes": ["Every transition is moved up by 0.78 eV, which makes the least direct gap 2.14 eV, as in HSE06. The band gap in HSE06 is 1.53 eV, and without phonons nothing is absorbed between the two.", "The transition across r²SCAN's least direct gap, at a point near k = (0, 0.28, 0.92), is allowed: its Kane energy 2|p|²/m is 1.32 eV, as a mean over polarisations (0.24 across c and 3.5 along c).", "The polarisations' onsets lie close together: their spread, from where one reaches 1 per μm to where all do, is 0.02 eV.", "Up to 9 eV, the mean ε₂, smoothed, has peaks of 14 at 3.8 eV and 14 at 5.0 eV.", "The mean index rises by 0.3751 from 656 to 486 nm, for an Abbe number of 8.0, which doesn't count, since the crystal absorbs at or near those wavelengths.", "Sunlight (AM1.5G) offers 27.8 mA/cm² above the band gap of 1.53 eV, of which a film 500 nm thick on a mirror, with no reflection at its front, absorbs 11.6 by direct transitions. With only the radiative loss of a perfect absorber with that gap, a film's efficiency would be 12.9%. With so indirect a gap a real film also absorbs with a phonon's help, as silicon does, and could be far more efficient.", "Spin–orbit coupling, which is left out, narrows the least direct gap by 0.07 eV, and may move the onsets by as much. The absorption at 589 nm could then be much stronger.", "The remaining notes are on the crystal's structure and ground state.", "At its size, the gap in r²SCAN is typically 20 to 40% too narrow, by our tests, and can be under half the real one."]}, "run_times": {"this_property": ["HSE06 single point with band energies, 2 runs (4 atoms, 196 k-points): 17 s (bands at 4 k-points) and 20 s (bands at 1 k-point) on 16 vCPUs (AMD EPYC).", "r²SCAN single point with independent-particle optics, 2 runs (4 atoms, 400 k-points): 10 s (1 k-point for the optics, 12 empty bands) and 2.5 min (23 empty bands) on 4 vCPUs (AMD EPYC).", "Together these used 21 vCPU-minutes."]}}